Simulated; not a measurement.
{"formula": "Cu2AlBSe4", "space_group": "I-4", "property": "spin–orbit splittings at the band edges", "method": {"name": "r²SCAN with spin–orbit coupling", "program": "dft", "known_error": "In our tests on 11 semiconductors with no atom heavier than tellurium, r²SCAN's split-off energies were typically 5% under the measured ones (in Carrier and Wei, arXiv:cond-mat/0403409), while its gaps are usually too narrow, and its spin splittings have had only one test against measurement (Sakano et al., arXiv:1205.3005)."}, "notes": ["The bands, and so the gap, were made self-consistent with spin–orbit coupling, with no atom moved.", "Coordinates of k are in the reciprocal axes of the conventional cell.", "The remaining notes are on the crystal's structure and ground state.", "r²SCAN puts Cu's and Ag's filled d levels too high, so such a compound's gap is typically 0.6 to 1.1 eV too narrow, and can close."], "values": {"r²SCAN_gap_without_the_coupling_eV": 1.83, "r²SCAN_gap_with_the_coupling_eV": 1.8, "valence_top_at": "near k = (0.03, 0.01, 0)", "conduction_bottom_at": "Γ", "valence_split_off_energy_eV": 0.14, "valence_spin_splitting_meV": 18, "valence_spin_splitting_coefficient_α_eV_Å": 0.29, "conduction_spin_splitting_meV": 0, "conduction_spin_splitting_coefficient_α_eV_Å": "under 0.05"}, "structure": {"cell": {"a": 5.424, "c": 10.442}, "sites": [["Cu", "2a", 0, 0, 0], ["Cu", "2c", 0, 0.5, 0.25], ["Al", "2b", 0, 0, 0.5], ["B", "2d", 0, 0.5, 0.75], ["Se", "8g", 0.222, 0.2754, 0.8646]], "relaxed_in": "r²SCAN", "starting_structure": "a calculated one from the Open Quantum Materials Database"}, "ground_state": {"method": "r²SCAN", "program": "dft", "energy_above_hull_meV_per_atom": 35, "magnetic_order": "none"}, "notes_on_the_results": {"notes": ["Without the coupling, the valence edge at Γ has three levels within 159 meV. With it, the second pair of levels there lies 131 meV lower than the first, and the third 243 meV lower. That fits one threefold level which the crystal field has split, with a split-off energy of 139 meV, though the levels' orbitals weren't examined.", "Without the coupling, the conduction edge isn't a threefold level that lies clear of the other bands, so it gets no split-off energy.", "Spins at the valence edge: the band's two branches lie 18 meV apart. The edge lies 0.031 Å⁻¹ from Γ, where time reversal makes them meet, and 4.1 meV higher than the band there. Near Γ they part by 2αk, with a linear coefficient α of 0.29 eV Å across [0 0 1] and next to nothing along it. The spins turn the opposite way to k as k goes round the point, in Dresselhaus's pattern. Their component along any one axis makes up at most 50% of their squared length, with each direction of k weighted by its splitting squared.", "Spins at the conduction edge: the band's two branches lie within 1 meV of each other. Near Γ they have no splitting that is linear in k, or one with a coefficient under 0.05 eV Å."]}, "run_times": {"this_property": ["r²SCAN+SOC single point with band energies (8 atoms, 75 k-points, with a search for the band edges): 46 s on 16 vCPUs (AMD EPYC)."]}}